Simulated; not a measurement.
{"formula": "Cr4CoIr3", "space_group": "I4/mmm", "property": "magnetocrystalline anisotropy and orbital moments", "method": {"name": "r²SCAN with spin–orbit coupling, in the projected form, by second variation, summed by tetrahedra", "program": "dft", "known_error": "On 20 ferromagnetic metals in our tests, given their measured structures and orders, it had the measured easy direction for 16 and the anisotropy constant within a factor of two for 10, but another order can reverse its sign. r²SCAN has no unique form for spins that can tilt. On 60 random magnets with small cells, in the DFT code but with smearing, older PAW data and coarser k-meshes, the spin–orbit part in its multicollinear form, which we trust less, differed from the projected form's by a median of 21%, and had the other sign for 6. In the projected form, second variation came within 10% of self-consistent runs for 56 of the 58 of those that had both."}, "notes": ["With so heavy an element, second variation can be a third off a self-consistent result.", "The anisotropy is for 0 K, and includes the dipolar energy. We haven't tested the orbital moments against measurements.", "An element's sites are numbered as they come in the structure.", "The remaining notes are on the crystal's structure and ground state.", "r²SCAN puts the magnetic metals Cr, Fe and Co too low in energy beside many of their compounds, so one that has been made can seem unstable, most of all where that element is among its competing phases.", "r²SCAN can give a metal moments that are too large, or that the real one lacks, and can choose the wrong order.", "r²SCAN's large moments on Cr made several metals' volumes over 5% too large in our tests."], "caution": "The crystal's structure or ground state is in some doubt; see the notes after the results.", "structure": {"cell": {"a": 3.772, "c": 14.788}, "sites": [["Cr", "8g", 0, 0.5, 0.1225], ["Co", "2a", 0, 0, 0], ["Ir", "2b", 0, 0, 0.5], ["Ir", "4e", 0, 0, 0.2494]], "relaxed_in": "r²SCAN", "starting_structure": "a calculated one from the Alexandria database"}, "values": {"anisotropy_constant_MJ_per_m3": 4.65, "anisotropy_energy_meV_per_magnetic_atom": 0.61, "easy_axis": "a", "hard_axis": "c", "direction_is_clear_of_the_k_point_error": true, "orbital_moments_μB": {"spins along a": {"Cr": 0.035, "Co": 0.065, "Ir1": 0.008}, "spins along b": {"Cr": 0.027, "Co": 0.057, "Ir1": -0.009}}}, "ground_state": {"method": "r²SCAN", "program": "dft", "energy_above_hull_meV_per_atom": 72, "magnetic_order": "antiferromagnetic"}, "notes_on_the_results": {"notes": ["In the calculated order, spins are opposed in half of the Co–Cr pairs at 2.62 Å and in all of the Cr–Cr pairs at 2.67 Å. The real crystal's pattern can be another.", "Spin–orbit coupling is added to the collinear state by second variation. In r²SCAN the spin moments within atomic spheres are Cr ±2.62 and ±2.52; Co ±1.61 μB. Some of those are much larger than the ground state's, so what follows is for another magnetic state than the ground state's values are. The magnetic atoms are taken to be those of Cr and Co.", "The easiest direction is a. Spins along b cost 0.61 meV per magnetic atom more, and along c, the hardest, 1.93. The barrier between the first two is K = 4.65 MJ/m³, to within about 0.23 from the k-points and how they are summed. The order has less symmetry than the crystal, and these directions are for one of its domains.", "In meV per magnetic atom, the energy along b less that along a is made of +0.57 from spin–orbit coupling in second variation with smearing, +0.06 from removing the smearing and −0.02 from the dipolar fields between the atoms (without a sample's shape). Half the change in each element's spin–orbit energy is Cr −0.01, Co +0.11, Ir +0.48. That splits what two elements cause together equally between them, and would add up to the first part if second order were exact.", "Orbital moments are means over a site's atoms, projected on orthogonalised (Löwdin) atomic orbitals, in second variation, and positive where parallel to the atom's spin.", "The dipolar part is summed over the spin density of the run without spin–orbit coupling. It leaves out each atom's field on itself, taking an atom to be all the points that lie nearest to it.", "In its projected form, r²SCAN sees the spin density only along the direction that is being tested, so a tilt of the spins away from that direction has no exchange field.", "The moments in this calculation differ from the ground state's by up to 0.54 μB, so it may be in another electronic state, with another anisotropy.", "The finest k-mesh has 5,400 points. The directions' energies are summed on it by tetrahedra, which have no smearing but converge more slowly with the k-mesh. The density, the spin and orbital moments and the elements' shares have a Gaussian smearing of 0.1 eV. The PAW data and the cutoff, of 627 eV, are the defaults of the DFT code.", "The remaining notes are on the crystal's structure and ground state.", "In its magnetic order, a distortion shifts atoms by up to 0.01 Å, which is averaged out in the structure that is given."]}, "run_times": {"this_property": ["r²SCAN single point (16 atoms, 200 k-points, spin-polarised): 68 s on 8 vCPUs (Intel Xeon).", "NumPy and SciPy, dipolar sum over the spin density: 6 s on 8 vCPUs (Intel Xeon).", "r²SCAN single point with force-theorem magnetic anisotropy, continued from the converged state, 2 runs (16 atoms, 200 k-points, spin-polarised): 9.6 min (1,600-point k-mesh for the non-self-consistent bands) and 19 min (5,400-point k-mesh for the non-self-consistent bands) on 8 vCPUs (Intel Xeon).", "Together these used 3.9 vCPU-hours."]}}